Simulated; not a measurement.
{"formula": "GdZnPO", "space_group": "R-3m", "property": "magnetic ordering temperature, exchange couplings and magnons", "method": {"name": "r²SCAN fit to collinear orders' energies, with a classical Monte Carlo", "program": "The DFT code and UppASD 6.0.2", "known_error": "Our tests had too few crystals with such spins to give its error."}, "notes": ["These values belong to the calculated collinear order, which may well not be the real one, and another order would have others.", "The couplings are from the energies of collinear orders, with the relaxed crystal held. 15 runs were made, in cells of up to 32 atoms. The k-meshes have 18 to 100 points.", "The Curie–Weiss temperature is much rougher than an ordering temperature, and can have the wrong sign where couplings compete.", "A coupling's neighbours are the number of such pairs that an atom of its first site has, on average.", "With the same couplings, quantum spins S would have mean-field and Curie–Weiss temperatures (S + 1)/S times as large as these classical ones.", "The model leaves out the spins' dipolar energy, which matters where they order at a few kelvin.", "The remaining notes are on the crystal's structure and ground state.", "The gap in r²SCAN is typically 20 to 30% too narrow, by our tests.", "r²SCAN can choose the wrong magnetic order, or give one to a crystal that really has none."], "caution": "Some of these results are doubtful; see the notes after them.", "values": {"neel_temperature_K": null, "mean_field_temperature_K": null, "curie_weiss_temperature_K": -28, "model_keeps_the_order": null, "magnon_bandwidth_meV": null, "mean_spins_with_what_they_induce_μB": {"Gd": 7.0}, "chief_couplings": [{"pair": "Gd–Gd", "distance_Å": 3.65, "neighbours": 3, "spins": "67% opposed", "J_meV": -0.99}, {"pair": "Gd–Gd", "distance_Å": 3.91, "neighbours": 6, "spins": "67% opposed", "J_meV": -0.7}]}, "measured": ["Measurements find no magnetic order, down to 0.05 K, from heat capacity and magnetisation, on single crystals (Zhao et al., Advanced Science, 2025).", "The measured Weiss temperature is −12 ± 1 K, from the magnetic susceptibility, on a single crystal (Wan et al., arXiv:2503.12396, 2025).", "A measured Weiss temperature is the intercept of a fit, and depends on the range that is fitted and on the crystal field as well as on the exchange.", "Measured: Curie-Weiss temperature -12 K (give or take 1, from the magnetic susceptibility, on a single crystal)."], "structure": {"cell": {"a": 3.91, "c": 30.517}, "sites": [["Gd", "6c", 0, 0, 0.1196], ["Zn", "6c", 0, 0, 0.3037], ["P", "6c", 0, 0, 0.387], ["O", "6c", 0, 0, 0.1946]], "relaxed_in": "r²SCAN", "starting_structure": "a calculated one from the Materials Project"}, "ground_state": {"method": "r²SCAN", "program": "dft", "energy_above_hull_meV_per_atom": 0, "magnetic_order": "antiferromagnetic"}, "notes_on_the_results": {"notes": ["They are fitted to E = −Σ J e·e over pairs of unit vectors, so a positive J favours parallel spins. There are 6 couplings, out to 7.3 Å, which take in those of longer bonds. Of the couplings, 4 are too small to tell from none, and taken as none. The fit misses the energies by 0.10 meV per spin, where those energies span 4.9 meV per spin. So large a misfit could hide weak couplings that matter, so the results are rough.", "All of one atom's couplings add up to: Gd +2.40 meV. In such a sum each counts as positive where it favours this order. In the model, parallel spins lie 4.8 meV per spin above this order, with the structure held.", "Cooled in UppASD, the model ends in a spiral or canted state, 0.03 meV per spin below this order. That gain is 2.6% of the cooled state's energy. In that state the Gd–Gd pairs at 3.91 Å that are parallel in this order have a mean cosine of −0.81, and the Gd–Gd pairs at 3.91 Å that are opposed in this order have a mean cosine of −0.22. The gain is under twice what the fit misses its own energies by, so it doesn't show which state is really lower.", "In a classical Monte Carlo (UppASD) the cooled state orders at 1.3 K, against 9.5 K in mean field. Since that state isn't the collinear order that was calculated, neither of its temperatures is given as a value. In one direction its order has next to no stiffness, since its layers or chains are hardly coupled or since couplings cancel, and a lone layer or chain of such spins never quite orders. So the Monte Carlo's figure is only an estimate: the temperature at which the order spreads across the finite sample that was simulated, or across one of its layers. Whether and where the real crystal orders would depend on its anisotropy and on quantum fluctuations, which are left out.", "The remaining notes are on the crystal's structure and ground state.", "Learned potentials relaxed some other structures of this formula and put them higher, and DFT didn't calculate them, so one may still be lower."]}, "run_times": {"this_property": ["r²SCAN single point, 10 runs (spin-polarised): from 11 s (8 atoms, 100 k-points) to 26 s (16 atoms, 36 k-points) on 4 vCPUs (AMD EPYC), summing to 3.2 min.", "r²SCAN single point, 5 runs (32 atoms, spin-polarised): from 11 s (18 k-points) to 15 s (24 k-points) on 16 vCPUs (AMD EPYC), summing to 64 s.", "UppASD, classical Heisenberg Monte Carlo temperature scan with the model's ground state (4 spins and 18 couplings per cell, supercells of some thousands of spins): 1.8 min on 16 vCPUs (AMD EPYC).", "Together these used 59 vCPU-minutes."]}}